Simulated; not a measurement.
{"material": "amorphous SiO₂/largely crystalline HfO₂ with an oxide layer of 75% Sn and 25% Li", "family": "dipole layers between amorphous silica and largely crystalline hafnia", "design": {"dopant": "Sn", "codopant": "Li", "share": 25}, "added_cations_1e14_per_cm2": {"Li": 1.81, "Sn": 5.44}, "method": "Learned potentials made this structure. NEP89 quenched the two films, and PET-MAD relaxed them, and then, with every mass set to 25 u, melted the middle of the stack at 5000 K, held it at 3200 K for 4.5 ps, cooled it to 1400 K in 9 ps and then to 100 K, and relaxed it. r²SCAN at 500 eV (PAW, Γ point, dipole correction) then relaxed it for up to 12 steps, towards 0.12 eV/Å. Atoms tagged 0 stayed where the potentials put them, and those tagged 2 moved as one body. The undoped stacks' and crystalline oxides' values were calculated beforehand in the DFT code, with the same PAW files. A threshold shift is the vacuum step of a blank, which is the same stack with a layer of HfO₂, less this stack's.", "check_against_measurements": "This method missed its check: for six elements, differences between mean shifts were 0.32 V off, where 0.25 was allowed and predicting no change gives 0.44. That supports a large change's direction, and not its size. The other quantities are unchecked. No measured shift was compared for Li. No measured shift was compared for Sn.", "limits": "There is no silicon channel, gate metal or fixed charge, and the layer was put at the interface by hand. The potentials have no explicit long-range electrostatics. PET-MAD's energies favour large dipoles more than r²SCAN's do, so it probably exaggerates differences between layers. The slab's free faces can set its gap. The melt's height is fixed by an assumed volume for each oxide, which the added thickness mostly repeats.", "note": "This is one small glass. Its step scatters from glass to glass by 0.6 to 1.2 V, depending on the layer, so only the mean of many is a prediction. A state's shares are as the DFT code divides it among the atoms, and another division would give other shares.", "zero_of_the_shifts": "The blank only adds HfO₂ to HfO₂, which should shift nothing, yet its vacuum step lies 0.26 ± 0.05 V from that of the stack with no layer, for an unknown cause. So the zero of these shifts is unsure by about that much, and those from the blank were mostly more negative than the measured ones.", "threshold_shift_of_all_cells_V": {"mean": -0.307, "standard_error": 0.076, "cells": 122, "mean_from_the_stack_with_no_layer": -0.059}, "r2SCAN": {"vacuum_step_hafnia_less_silica_eV": -1.078, "slab_gap_eV": 3.33, "highest_filled_state_shares": {"O": 0.95, "Si": 0.0, "Hf": 0.03, "Sn": 0.02, "Li": 0.0}, "lowest_empty_state_shares": {"O": 0.58, "Si": 0.03, "Hf": 0.08, "Sn": 0.3, "Li": 0.01}, "threshold_shift_V": -0.288, "largest_force_left_eV_per_angstrom": 1.138, "dopants": {"Li": {"effective_coordination_number": 2.97, "oxygen_bond_angstrom": 2.027, "share_of_its_oxygens_on_Si": 0.43, "share_of_its_oxygens_on_Hf": 0.29}, "Sn": {"effective_coordination_number": 4.86, "oxygen_bond_angstrom": 2.027, "share_of_its_oxygens_on_Si": 0.32, "share_of_its_oxygens_on_Hf": 0.64}}, "Si_O_Si_bridges": 41, "oxygens_on_one_Si": 14, "O_O_bonds": 0}, "structure_from_the_learned_potentials": {"cell_angstrom": [10.5, 10.5, 29.0], "elements": "O O O O O Si Si O Si Si Si Si O O O O O O Si O O O Si O Si Si O Si Si O O O O O O Si O O O O Si O O O O Si Si Si O O O Si Si Si O O O O O O O Si O O O Si O O Si Si O O Hf O O O Hf Hf O O O O Hf O O Hf O O Hf O Hf O O O Hf O O O O O Hf Hf O O O O O O O Hf O O O O O O O Hf Hf Hf Hf O O O O O Hf O O Hf Hf O O Hf Hf O O Hf Hf O Hf Hf O O Sn O Li O Sn O O O O Sn O Sn O Sn O Sn Li O O O O", "tags": "000111011101001011000011101100111010001100010100101011000010011110001111122112112121112111222211122221122222211211121122211122222212112112111221111111111111111111111", "positions_angstrom": [[0.65, 7.372, 8.84], [7.923, 1.244, 9.069], [8.606, 9.774, 6.056], [0.621, 6.511, 14.942], [2.609, 0.008, 11.447], [7.625, 6.787, 10.27], [7.054, 9.508, 6.499], [7.292, 10.163, 12.07], [8.258, 2.802, 9.395], [4.785, 7.051, 11.743], [3.577, 5.791, 7.431], [3.235, 10.379, 16.621], [9.646, 9.429, 8.364], [1.666, 3.479, 5.504], [8.902, 7.805, 10.363], [0.365, 2.667, 7.602], [10.395, 3.866, 12.505], [3.932, 8.318, 11.225], [6.63, 6.561, 7.234], [2.725, 1.775, 7.126], [2.504, 6.864, 6.832], [7.392, 6.573, 8.679], [3.426, 9.418, 12.288], [0.992, 1.857, 11.146], [7.255, 4.202, 11.75], [6.426, 0.661, 8.806], [5.638, 0.508, 10.221], [9.463, 2.839, 13.379], [10.016, 9.482, 6.796], [9.395, 3.806, 5.731], [9.66, 3.201, 10.052], [10.025, 2.777, 14.874], [4.819, 10.134, 12.761], [0.58, 0.2, 6.613], [7.988, 3.56, 13.114], [1.262, 1.297, 7.615], [8.175, 3.65, 8.044], [7.003, 2.709, 5.805], [7.111, 3.226, 10.485], [3.782, 3.45, 10.804], [0.353, 3.848, 6.456], [1.536, 0.612, 9.044], [5.041, 6.431, 7.523], [3.622, 6.738, 15.534], [3.737, 4.37, 6.685], [5.081, 7.204, 14.98], [5.783, 1.675, 6.114], [3.136, 2.977, 6.12], [8.087, 5.494, 11.184], [4.432, 2.27, 5.387], [3.279, 0.82, 15.336], [7.929, 3.869, 6.458], [3.005, 4.811, 10.372], [1.315, 0.387, 10.601], [6.676, 9.743, 8.072], [6.801, 7.912, 6.329], [5.627, 1.62, 7.749], [6.175, 0.134, 5.672], [5.115, 7.164, 13.338], [0.434, 5.36, 7.072], [0.163, 8.031, 6.379], [10.156, 8.499, 9.578], [0.271, 9.59, 10.677], [6.185, 7.15, 10.911], [3.733, 5.856, 11.402], [0.928, 6.899, 7.285], [2.892, 5.455, 8.862], [7.207, 5.324, 6.347], [5.913, 0.475, 11.837], [0.416, 3.348, 11.046], [1.422, 4.526, 10.63], [8.062, 10.441, 14.741], [1.37, 5.504, 19.443], [1.497, 0.206, 21.6], [10.242, 8.311, 23.61], [1.209, 8.692, 18.804], [3.338, 4.874, 16.287], [3.244, 1.622, 22.083], [10.201, 6.485, 19.9], [3.216, 1.397, 20.078], [6.746, 0.252, 23.555], [0.819, 3.683, 19.011], [10.242, 6.871, 22.086], [8.015, 7.184, 17.614], [5.909, 4.619, 12.547], [1.647, 0.003, 19.512], [4.993, 7.985, 21.796], [2.394, 8.978, 16.294], [1.598, 1.885, 14.973], [7.088, 3.312, 16.089], [4.994, 9.458, 23.185], [8.505, 5.457, 21.601], [3.244, 0.253, 23.556], [8.491, 7.983, 21.799], [10.35, 3.172, 17.399], [1.75, 3.512, 16.262], [4.507, 4.043, 14.676], [6.74, 8.311, 23.613], [4.993, 2.736, 21.793], [6.745, 5.501, 23.555], [4.994, 4.208, 23.184], [2.957, 8.015, 18.139], [6.875, 4.507, 19.03], [10.247, 5.502, 23.56], [3.244, 5.503, 23.558], [3.245, 8.313, 23.611], [8.505, 0.205, 21.601], [1.496, 5.455, 21.601], [10.246, 0.251, 23.558], [8.311, 0.502, 19.399], [0.208, 1.272, 16.874], [8.494, 2.734, 21.798], [3.455, 9.298, 19.679], [10.06, 8.53, 16.148], [8.601, 2.293, 18.235], [1.493, 7.984, 21.8], [5.018, 7.263, 18.132], [6.469, 8.595, 17.558], [3.242, 6.873, 22.085], [6.741, 6.872, 22.086], [1.494, 9.458, 23.186], [2.489, 0.647, 17.81], [6.78, 6.803, 19.99], [2.112, 6.086, 17.655], [4.999, 0.209, 21.6], [10.246, 3.061, 23.608], [8.494, 9.457, 23.185], [6.742, 3.062, 23.609], [1.497, 2.734, 21.796], [1.496, 4.207, 23.185], [8.375, 5.902, 19.214], [3.246, 3.062, 23.61], [5.242, 1.572, 17.809], [5.107, 5.71, 19.376], [6.743, 1.624, 22.085], [4.519, 9.686, 17.418], [8.454, 5.674, 14.64], [8.497, 4.207, 23.185], [4.818, 0.338, 19.385], [6.712, 1.6, 19.962], [6.708, 4.547, 14.69], [10.245, 1.62, 22.084], [4.995, 5.458, 21.599], [3.207, 6.442, 19.919], [9.026, 10.065, 13.028], [2.618, 8.748, 13.48], [9.987, 5.988, 13.362], [9.994, 8.385, 13.24], [4.236, 3.244, 12.774], [0.478, 0.054, 14.575], [2.451, 2.65, 13.419], [6.026, 6.071, 15.661], [4.447, 4.508, 17.879], [9.477, 10.449, 16.113], [6.544, 9.603, 19.291], [6.641, 2.86, 17.954], [9.52, 5.096, 17.488], [1.073, 8.483, 14.668], [9.394, 1.444, 12.594], [9.416, 6.596, 16.09], [6.139, 10.058, 14.445], [5.732, 1.929, 12.546], [10.254, 0.858, 19.863], [5.805, 8.565, 15.524], [8.166, 10.082, 17.564]]}, "structure_after_r2SCAN": {"cell_angstrom": [10.5, 10.5, 29.0], "elements": "O O O O O Si Si O Si Si Si Si O O O O O O Si O O O Si O Si Si O Si Si O O O O O O Si O O O O Si O O O O Si Si Si O O O Si Si Si O O O O O O O Si O O O Si O O Si Si O O Hf O O O Hf Hf O O O O Hf O O Hf O O Hf O Hf O O O Hf O O O O O Hf Hf O O O O O O O Hf O O O O O O O Hf Hf Hf Hf O O O O O Hf O O Hf Hf O O Hf Hf O O Hf Hf O Hf Hf O O Sn O Li O Sn O O O O Sn O Sn O Sn O Sn Li O O O O", "tags": "000111011101001011000011101100111010001100010100101011000010011110001111122112112121112111222211122221122222211211121122211122222212112112111221111111111111111111111", "positions_angstrom": [[0.65, 7.372, 8.84], [7.923, 1.244, 9.069], [8.606, 9.774, 6.056], [0.231, 6.42, 14.579], [2.763, 0.116, 11.263], [7.585, 6.839, 10.258], [7.054, 9.508, 6.499], [7.337, 10.219, 12.26], [8.266, 2.8, 9.395], [4.693, 7.009, 11.652], [3.577, 5.791, 7.431], [3.4, 10.583, 16.226], [9.646, 9.429, 8.364], [1.666, 3.479, 5.504], [8.883, 7.834, 10.366], [0.365, 2.667, 7.602], [10.345, 3.87, 12.51], [3.807, 8.256, 11.146], [6.63, 6.561, 7.234], [2.725, 1.775, 7.126], [2.504, 6.864, 6.832], [7.392, 6.573, 8.679], [3.428, 9.459, 12.152], [0.808, 1.713, 11.223], [7.203, 4.259, 11.714], [6.426, 0.661, 8.806], [5.709, 0.461, 10.242], [9.319, 3.013, 13.423], [10.016, 9.482, 6.796], [9.395, 3.806, 5.731], [9.661, 3.186, 10.047], [9.806, 2.951, 14.944], [4.868, 10.007, 12.666], [0.58, 0.2, 6.613], [7.899, 3.808, 13.144], [1.262, 1.297, 7.615], [8.175, 3.65, 8.044], [7.003, 2.709, 5.805], [7.129, 3.238, 10.485], [3.767, 3.369, 10.699], [0.353, 3.848, 6.456], [1.536, 0.612, 9.044], [5.041, 6.431, 7.523], [2.954, 6.959, 14.934], [3.737, 4.37, 6.685], [4.551, 7.402, 14.846], [5.783, 1.675, 6.114], [3.136, 2.977, 6.12], [8.049, 5.564, 11.18], [4.432, 2.27, 5.387], [3.454, 0.814, 14.807], [7.929, 3.869, 6.458], [2.966, 4.73, 10.325], [1.332, 0.349, 10.589], [6.676, 9.743, 8.072], [6.801, 7.912, 6.329], [5.627, 1.62, 7.749], [6.175, 0.134, 5.672], [5.003, 7.063, 13.274], [0.434, 5.36, 7.072], [0.163, 8.031, 6.379], [10.165, 8.494, 9.576], [0.394, 9.492, 10.66], [6.124, 7.188, 10.872], [3.654, 5.797, 11.348], [0.928, 6.899, 7.285], [2.892, 5.455, 8.862], [7.207, 5.324, 6.347], [5.949, 0.456, 11.862], [0.375, 3.262, 11.103], [1.414, 4.383, 10.613], [8.145, 10.252, 15.034], [0.973, 5.755, 19.04], [1.07, 0.749, 21.171], [9.815, 8.854, 23.181], [0.607, 9.556, 18.344], [2.958, 5.172, 15.997], [2.818, 2.165, 21.654], [9.855, 6.868, 19.452], [2.802, 2.031, 19.572], [6.319, 0.795, 23.126], [0.525, 3.943, 18.577], [9.816, 7.414, 21.658], [7.667, 7.472, 17.171], [5.764, 4.628, 12.344], [1.202, 0.902, 18.889], [4.566, 8.528, 21.367], [2.526, 9.157, 16.172], [1.693, 1.878, 15.043], [6.86, 3.842, 15.783], [4.567, 10.002, 22.756], [8.078, 6.0, 21.172], [2.817, 0.796, 23.127], [8.064, 8.526, 21.37], [9.936, 3.409, 17.005], [1.586, 3.717, 15.992], [4.206, 4.186, 14.403], [6.313, 8.854, 23.184], [4.566, 3.28, 21.364], [6.318, 6.044, 23.126], [4.567, 4.751, 22.755], [2.255, 8.465, 18.069], [6.427, 5.022, 18.703], [9.82, 6.045, 23.131], [2.817, 6.046, 23.129], [2.818, 8.856, 23.182], [8.078, 0.748, 21.172], [1.069, 5.998, 21.172], [9.819, 0.794, 23.129], [7.952, 0.978, 19.114], [-0.014, 1.455, 17.131], [8.067, 3.277, 21.369], [2.982, 10.004, 19.11], [10.26, 8.398, 16.167], [8.169, 2.644, 17.802], [1.066, 8.527, 21.371], [4.389, 7.815, 17.85], [6.119, 8.897, 17.582], [2.815, 7.416, 21.656], [6.314, 7.415, 21.658], [1.067, 10.001, 22.757], [2.327, 1.092, 16.997], [6.386, 7.432, 19.439], [1.587, 6.473, 17.314], [4.572, 0.752, 21.171], [9.819, 3.604, 23.178], [8.067, 10.0, 22.756], [6.315, 3.606, 23.18], [1.07, 3.277, 21.367], [1.069, 4.75, 22.756], [7.986, 6.323, 18.829], [2.819, 3.605, 23.181], [4.724, 2.359, 17.472], [4.63, 6.216, 19.007], [6.316, 2.167, 21.656], [4.753, 10.401, 17.107], [7.79, 6.36, 14.349], [8.07, 4.75, 22.756], [4.495, 0.985, 18.949], [6.304, 2.156, 19.538], [6.24, 5.017, 14.414], [9.818, 2.164, 21.655], [4.568, 6.001, 21.17], [2.7, 6.963, 19.575], [9.056, 10.22, 13.283], [2.478, 8.953, 13.304], [9.434, 6.699, 12.977], [10.018, 8.521, 13.217], [4.078, 3.114, 12.682], [0.459, 0.122, 14.762], [2.274, 2.571, 13.311], [5.119, 6.109, 15.689], [3.791, 4.964, 17.794], [9.654, 10.277, 16.387], [6.16, 10.165, 19.126], [6.305, 3.386, 17.608], [9.091, 5.329, 17.226], [1.155, 8.302, 14.589], [9.205, 1.578, 12.755], [9.104, 6.753, 15.776], [6.215, 9.967, 14.361], [5.655, 1.9, 12.546], [9.839, 1.56, 19.575], [5.37, 8.652, 15.4], [8.134, 10.12, 17.665]]}, "run_times": ["melt and quench of 2 cells with the learned potential PET-MAD, 64 runs (165 atoms): 2,043 to 7,352 s each on 4 vCPUs (AMD EPYC, Intel Xeon).", "r²SCAN relaxation, 126 runs (165 atoms): 115 to 735 s each on 16 vCPUs (AMD EPYC, Intel Xeon).", "HSE06 single point, 3 runs (165 atoms): 440 to 572 s each on 16 vCPUs (AMD EPYC)."]}